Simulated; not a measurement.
{"formula": "Sr8In2Ga", "space_group": "C2/m", "property": "magnetic moments under pressure", "method": {"name": "r²SCAN, from cells of slightly less and more volume with the shape and atoms relaxed, at 0 K", "program": "dft", "known_error": "In our tests of r²SCAN on three strongly magnetic metals, the net moment's fall with pressure was within 12% of the measured one in two of them, but three times too small in YFe₂, and in 29 crystals whose d ln m/d ln V was 1 or more, another meta-GGA found no magnetic order in half, and typically differed by a factor of two in the rest."}, "caution": "The crystal's structure or ground state is in some doubt; see the notes after the results.", "values": {"log_moment_slope_with_log_volume": 1.75, "hydrostatic_bulk_modulus_GPa": 19.4}, "structure": {"cell": {"a": 20.335, "b": 5.795, "c": 7.976, "beta": 109.42}, "sites": [["Sr", "4i", 0.096, 0, 0.4343], ["Sr", "4i", 0.1618, 0, 0.9564], ["Sr", "4i", 0.2938, 0, 0.6968], ["Sr", "4i", 0.4734, 0, 0.2065], ["In", "4i", 0.3198, 0, 0.3004], ["Ga", "2a", 0, 0, 0]], "relaxed_in": "r²SCAN", "starting_structure": "a calculated one from the Alexandria database"}, "ground_state": {"method": "r²SCAN", "program": "dft", "energy_above_hull_meV_per_atom": 4, "magnetic_order": "ferromagnetic", "kind_of_order_is_decided_in_this_method": false}, "notes_on_the_results": {"notes": ["With 2% less and more volume (steps of 0.02 in ln V), and the shape and atoms relaxed, in the same magnetic order, the pressure changes by +0.40 and −0.37 GPa, which is a bulk modulus of 19.4 GPa. Each 1% of volume changes a by 0.45%, b by 0.21% and c by 0.28%, and the angles too.", "The integral of the spin density's size, which is 0.21 μB per atom, changes by −3.42% when squeezed and by +3.58% when stretched, so d ln m/d ln V is 1.75. The net moment changes by 0.000 and −0.001 μB per formula unit.", "The remaining notes are on the crystal's structure and ground state.", "The magnetic order is undecided, since the lowest states are too close to rank with confidence. DFT often gives a metal weak moments that the real one lacks, so this one's may not be real."]}, "run_times": {"this_property": ["r²SCAN relaxation in a fixed cell, 7 runs (11 atoms, 200 k-points, spin-polarised): from 40 s (1 step) to 1.8 min (3 steps) on 16 vCPUs (AMD EPYC), summing to 8.3 min."]}}